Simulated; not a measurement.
{"formula": "TiFe", "space_group": "Pm-3m", "property": "surface energy and work function", "of": {"face": "(1 1 0)", "termination": "TiFe, with TiFe at 2.08 Å beneath it as cut"}, "method": {"name": "r²SCAN on a slab", "program": "dft", "known_error": "In our r²SCAN tests, work functions were 0.2 eV too low on average and up to 0.7 (37 faces of 16 crystals), and five elements' mean surface energies within 21% of measurement; compounds' are untested."}, "notes": ["The slab has no spin, so any moment that Fe would take up at the face is left out.", "The surface stress is rough: in our test on one face of a metal, it went from 0.8 to 1.9 N/m with the mesh and the thickness.", "The cut breaks 32.8 Ti–Fe (2.54 Å), 16.4 Fe–Fe (2.94 Å) and 16.4 Ti–Ti (2.94 Å) bonds per nm², for the two new faces together.", "The slab is bare and stoichiometric. A learned potential (PET-OMat) chose its cut and starting positions, from which r²SCAN relaxed it. A reconstruction may have been missed, and no other thickness was tried."], "structure": {"cell": {"a": 2.938}, "sites": [["Ti", "1a", 0, 0, 0], ["Fe", "1b", 0.5, 0.5, 0.5]], "relaxed_in": "r²SCAN", "starting_structure": "a measured one from the Crystallography Open Database", "slab": {"atoms": 16, "thickness_A": 16.6, "surface_cell": {"a": 2.94, "b": 4.15, "gamma": 90.0}}}, "values": {"surface_energy_J_per_m2": 2.95, "work_function_eV": 4.52, "tensile_surface_stress_averaged_over_directions_N_per_m": 2.9, "outer_atoms_move_out_from_slab_middle_A": {"Ti": 0.03, "Fe": -0.19}}, "ground_state": {"method": "r²SCAN", "program": "dft", "energy_above_hull_meV_per_atom": 0, "magnetic_order": "none"}, "run_times": {"this_property": ["The learned potential PET-OMat, first guess at the structure, which DFT may not use (2 atoms): 14 s on 4 vCPUs (AMD EPYC).", "The learned potential PET-OMat, screening and relaxations of candidate slabs, 3 runs (at most 112 atoms): from 22 s (1 face) to 42 s (7 faces) on 16 vCPUs (AMD EPYC), summing to 87 s.", "r²SCAN relaxation in a fixed cell, 5 runs (cell with vacuum): from 10 s (10 atoms, 169 k-points, 5 steps) to 52 s (36 atoms, 54 k-points, 6 steps) on 16 vCPUs (AMD EPYC), summing to 2.1 min.", "r²SCAN single point, 4 runs (cell with vacuum): from 18 s (16 atoms, 247 k-points) to 57 s (36 atoms, 104 k-points) on 16 vCPUs (AMD EPYC), summing to 2.0 min.", "r²SCAN single point, 6 runs: from 10 s (2 atoms, 8,303 k-points) to 33 s (4 atoms, 4,056 k-points) on 4 vCPUs (AMD EPYC), summing to 2.2 min.", "Together these used 1.7 vCPU-hours.", "These runs were for 5 cuts of its faces together."]}}